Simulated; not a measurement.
{"series": "Ions by the loss of O from Ta(O)X, in the gas", "what_changes": "the ligand X", "about": "These values are gathered from the members' own records, and the series may have further members that aren't given here. A pair of members is compared in the methods that have both. The methods disagree on it if two put it in opposite orders, each by more than any stated margin, and it's otherwise too close to tell if one is within that margin. Signs are counted likewise. A percentage is null where the mean size is within the margin. Agreement between methods doesn't show that they're right.", "quantities": [{"quantity": "the threshold at 0 K of dissociative attachment, with the electron on what is lost, in eV", "methods_and_checks": ["A threshold is the least energy that an electron has to bring for the parts at rest, with no barrier or resonance calculated, and a negative one means that the step gives out energy. Single points in PySCF, in a triple-zeta basis with diffuse functions (quadruple zeta for CCSD(T)), on ωB97X-D3(BJ) structures, with a shared spin–orbit shift and, unless the value is vertical, zero-point energy. A member may never have been made. Each ion has the lowest form that any start reached. Other isomers weren't searched for, and may lie lower. Thresholds of attachment aren't checked against measurements."], "members": [{"member": "e⁻ + Ta(O)H → TaH + O⁻ (X = H)", "note": "The methods disagree on the spin of TaH: the quintet is lower in PBE0-D3(BJ) and r²SCAN-D4, by up to 0.21 eV. The relaxed TaH is taken as the triplet in every method. The spin–orbit shift, which is only rough for a transition metal's ions, is 0.30 eV for this value. Its own record has more doubts.", "ωB97M-V": 6.33, "PBE0-D3(BJ)": 6.74, "r²SCAN-D4": 6.8, "B2GP-PLYP-D3(BJ)": 6.8, "CCSD(T)": 6.6}, {"member": "e⁻ + Ta(O)Me → TaMe + O⁻ (X = Me)", "note": "In ωB97M-V, Ta(O)Me is a mixture of spins (⟨S²⟩ is 0.50, against 0.00 for a pure singlet), and no energy is corrected for that.", "ωB97M-V": 6.34, "PBE0-D3(BJ)": 6.61, "r²SCAN-D4": 6.9, "B2GP-PLYP-D3(BJ)": 6.75, "CCSD(T)": 6.63}, {"member": "e⁻ + TaOF → TaF + O⁻ (X = F)", "note": "In ωB97M-V, TaOF is a mixture of spins (⟨S²⟩ is 0.41, against 0.00 for a pure singlet), and no energy is corrected for that. In the reference determinant of CCSD(T), TaF is a mixture of spins (⟨S²⟩ is 2.16, against 2.00 for a pure triplet), which makes CCSD(T) and B2GP-PLYP-D3(BJ) less sure.", "ωB97M-V": 6.2, "PBE0-D3(BJ)": 6.46, "r²SCAN-D4": 6.8, "B2GP-PLYP-D3(BJ)": 6.64, "CCSD(T)": 6.43}, {"member": "e⁻ + TaOCl → TaCl + O⁻ (X = Cl)", "note": "The methods disagree on the spin of TaOCl: the triplet is lower in PBE0-D3(BJ), by up to 0.03 eV. The relaxed TaOCl is taken as the singlet in every method. The methods disagree on the spin of TaCl: the quintet is lower in PBE0-D3(BJ) and r²SCAN-D4, by up to 0.22 eV. The relaxed TaCl is taken as the triplet in every method. Its own record has more doubts.", "ωB97M-V": 6.55, "PBE0-D3(BJ)": 6.85, "r²SCAN-D4": 7.16, "B2GP-PLYP-D3(BJ)": 7.04, "CCSD(T)": 6.82}, {"member": "e⁻ + TaOBr → TaBr + O⁻ (X = Br)", "note": "The methods disagree on the spin of TaOBr: the singlet is lower in ωB97M-V, by up to 0.04 eV. The relaxed TaOBr is taken as the triplet in every method. The methods disagree on the spin of TaBr: the quintet is lower in PBE0-D3(BJ) and r²SCAN-D4, by up to 0.28 eV. The relaxed TaBr is taken as the triplet in every method. Its own record has more doubts.", "ωB97M-V": 6.26, "PBE0-D3(BJ)": 6.66, "r²SCAN-D4": 6.94, "B2GP-PLYP-D3(BJ)": 6.81, "CCSD(T)": 6.55}, {"member": "e⁻ + TaOI → TaI + O⁻ (X = I)", "note": "The methods disagree on the spin of TaI: the triplet is lower in ωB97M-V, by up to 0.12 eV. The relaxed TaI is taken as the quintet in every method. The singlet of TaOI lies too close to its triplet to be sure of its spin.", "ωB97M-V": 6.77, "PBE0-D3(BJ)": 6.75, "r²SCAN-D4": 6.94, "B2GP-PLYP-D3(BJ)": 7.19, "CCSD(T)": 7.02}, {"member": "e⁻ + TaO(NH2) → Ta(NH2) + O⁻ (X = NH2, amido)", "note": "In ωB97M-V, TaO(NH2) is a mixture of spins (⟨S²⟩ is 0.21, against 0.00 for a pure singlet), and no energy is corrected for that. In the reference determinant of B2GP-PLYP-D3(BJ), Ta(NH2) is a mixture of spins (⟨S²⟩ is 2.20, against 2.00 for a pure triplet), which makes B2GP-PLYP-D3(BJ) less sure.", "ωB97M-V": 6.39, "PBE0-D3(BJ)": 6.54, "r²SCAN-D4": 6.66, "B2GP-PLYP-D3(BJ)": 6.77, "CCSD(T)": 6.74}, {"member": "e⁻ + TaO(OH) → Ta(OH) + O⁻ (X = OH, hydroxo)", "note": "In ωB97M-V, TaO(OH) is a mixture of spins (⟨S²⟩ is 0.28, against 0.00 for a pure singlet), and no energy is corrected for that. In the reference determinant of CCSD(T), Ta(OH) is a mixture of spins (⟨S²⟩ is 2.20, against 2.00 for a pure triplet), which makes CCSD(T) and B2GP-PLYP-D3(BJ) less sure.", "ωB97M-V": 6.52, "PBE0-D3(BJ)": 6.73, "r²SCAN-D4": 7.05, "B2GP-PLYP-D3(BJ)": 6.94, "CCSD(T)": 6.78}, {"member": "e⁻ + TaO(OMe) → Ta(OMe) + O⁻ (X = OMe, methoxo)", "note": "In ωB97M-V, TaO(OMe) is a mixture of spins (⟨S²⟩ is 0.18, against 0.00 for a pure singlet), and no energy is corrected for that. In the reference determinant of CCSD(T), Ta(OMe) is a mixture of spins (⟨S²⟩ is 2.18, against 2.00 for a pure triplet), which makes CCSD(T) and B2GP-PLYP-D3(BJ) less sure.", "ωB97M-V": 6.53, "PBE0-D3(BJ)": 6.71, "r²SCAN-D4": 7.01, "B2GP-PLYP-D3(BJ)": 6.94, "CCSD(T)": 6.8}], "agreement": {"margin": 0.05, "all methods": {"on_each_member's_sign": {"agree": 9, "disagree": 0}, "on_each_pair's_order": {"agree": 15, "disagree": 10, "too_close_to_tell": 11}}, "PBE0-D3(BJ) against ωB97M-V": {"on_each_member's_sign": {"agree": 9, "disagree": 0}, "on_each_pair's_order": {"agree": 21, "disagree": 3, "too_close_to_tell": 12}, "mean_difference": 0.24, "mean_absolute_difference_as_percent_of_the_mean_size": 3.8, "mean_absolute_difference_in_changes_between_members_as_percent_of_their_mean_size": 74.3}, "r²SCAN-D4 against ωB97M-V": {"on_each_member's_sign": {"agree": 9, "disagree": 0}, "on_each_pair's_order": {"agree": 20, "disagree": 7, "too_close_to_tell": 9}, "mean_difference": 0.486, "mean_absolute_difference_as_percent_of_the_mean_size": 7.5, "mean_absolute_difference_in_changes_between_members_as_percent_of_their_mean_size": 91.2}, "B2GP-PLYP-D3(BJ) against ωB97M-V": {"on_each_member's_sign": {"agree": 9, "disagree": 0}, "on_each_pair's_order": {"agree": 27, "disagree": 1, "too_close_to_tell": 8}, "mean_difference": 0.443, "mean_absolute_difference_as_percent_of_the_mean_size": 6.9, "mean_absolute_difference_in_changes_between_members_as_percent_of_their_mean_size": 28.4}, "CCSD(T) against ωB97M-V": {"on_each_member's_sign": {"agree": 9, "disagree": 0}, "on_each_pair's_order": {"agree": 29, "disagree": 0, "too_close_to_tell": 7}, "mean_difference": 0.276, "mean_absolute_difference_as_percent_of_the_mean_size": 4.3, "mean_absolute_difference_in_changes_between_members_as_percent_of_their_mean_size": 17.7}}}, {"quantity": "the threshold at 0 K of dissociative ionisation, in eV", "methods_and_checks": ["A threshold is the least energy that an electron has to bring for the parts at rest, with no barrier or resonance calculated, and a negative one means that the step gives out energy. Single points in PySCF, in a triple-zeta basis with diffuse functions (quadruple zeta for CCSD(T)), on ωB97X-D3(BJ) structures, with a shared spin–orbit shift and, unless the value is vertical, zero-point energy. A member may never have been made. Each ion has the lowest form that any start reached. Other isomers weren't searched for, and may lie lower. The check that follows covers only the members that are marked as within it. On 16 measured thresholds of dissociative ionisation (of halomethanes, three hydrides and three carbonyls), ωB97M-V is off by a mean of 0.25 eV (2.1%), which passes the limit of 3% that was set beforehand, as do its trends."], "members": [{"member": "e⁻ + Ta(O)H → TaH⁺ + O + 2 e⁻ (X = H)", "note": "CCSD(T) is unsure, since its triples move it by 0.64 eV for this value. The singlet of Ta(O)H lies too close to its triplet to be sure of its spin.", "ωB97M-V": 15.13, "PBE0-D3(BJ)": 15.2, "r²SCAN-D4": 15.5, "B2GP-PLYP-D3(BJ)": 15.4, "CCSD(T)": 15.31}, {"member": "e⁻ + Ta(O)Me → TaMe⁺ + O + 2 e⁻ (X = Me)", "note": "CCSD(T) is unsure, since its triples move it by 0.68 eV for this value. In ωB97M-V, Ta(O)Me is a mixture of spins (⟨S²⟩ is 0.50, against 0.00 for a pure singlet), and no energy is corrected for that.", "ωB97M-V": 14.81, "PBE0-D3(BJ)": 14.67, "r²SCAN-D4": 14.97, "B2GP-PLYP-D3(BJ)": 15.01, "CCSD(T)": 15.02}, {"member": "e⁻ + TaOF → TaF⁺ + O + 2 e⁻ (X = F)", "note": "CCSD(T) is unsure, since its triples move it by 0.63 eV for this value. In ωB97M-V, TaOF is a mixture of spins (⟨S²⟩ is 0.41, against 0.00 for a pure singlet), and no energy is corrected for that.", "ωB97M-V": 15.41, "PBE0-D3(BJ)": 15.27, "r²SCAN-D4": 15.61, "B2GP-PLYP-D3(BJ)": 15.59, "CCSD(T)": 15.54}, {"member": "e⁻ + TaOCl → TaCl⁺ + O + 2 e⁻ (X = Cl)", "note": "The methods disagree on the spin of TaOCl: the triplet is lower in PBE0-D3(BJ), by up to 0.03 eV. The relaxed TaOCl is taken as the singlet in every method. CCSD(T) is unsure, since its triples move it by 0.61 eV for this value. Its own record has more doubts.", "ωB97M-V": 15.28, "PBE0-D3(BJ)": 15.13, "r²SCAN-D4": 15.45, "B2GP-PLYP-D3(BJ)": 15.48, "CCSD(T)": 15.41}, {"member": "e⁻ + TaOBr → TaBr⁺ + O + 2 e⁻ (X = Br)", "note": "The methods disagree on the spin of TaOBr: the singlet is lower in ωB97M-V, by up to 0.04 eV. The relaxed TaOBr is taken as the triplet in every method.", "ωB97M-V": 15.24, "PBE0-D3(BJ)": 15.18, "r²SCAN-D4": 15.48, "B2GP-PLYP-D3(BJ)": 15.48, "CCSD(T)": 15.38}, {"member": "e⁻ + TaOI → TaI⁺ + O + 2 e⁻ (X = I)", "note": "The singlet of TaOI lies too close to its triplet to be sure of its spin.", "ωB97M-V": 15.19, "PBE0-D3(BJ)": 15.09, "r²SCAN-D4": 15.37, "B2GP-PLYP-D3(BJ)": 15.37, "CCSD(T)": 15.28}, {"member": "e⁻ + TaO(NH2) → Ta(NH2)⁺ + O + 2 e⁻ (X = NH2, amido)", "note": "CCSD(T) is unsure, since its triples move it by 0.71 eV for this value. In ωB97M-V, TaO(NH2) is a mixture of spins (⟨S²⟩ is 0.21, against 0.00 for a pure singlet), and no energy is corrected for that. Its own record has more doubts.", "ωB97M-V": 14.86, "PBE0-D3(BJ)": 14.66, "r²SCAN-D4": 14.93, "B2GP-PLYP-D3(BJ)": 15.03, "CCSD(T)": 15.13}, {"member": "e⁻ + TaO(OH) → Ta(OH)⁺ + O + 2 e⁻ (X = OH, hydroxo)", "note": "CCSD(T) is unsure, since its triples move it by 0.66 eV for this value. In ωB97M-V, TaO(OH) is a mixture of spins (⟨S²⟩ is 0.28, against 0.00 for a pure singlet), and no energy is corrected for that. Its own record has more doubts.", "ωB97M-V": 14.94, "PBE0-D3(BJ)": 14.76, "r²SCAN-D4": 15.08, "B2GP-PLYP-D3(BJ)": 15.1, "CCSD(T)": 15.13}, {"member": "e⁻ + TaO(OMe) → Ta(OMe)⁺ + O + 2 e⁻ (X = OMe, methoxo)", "note": "CCSD(T) is unsure, since its triples move it by 0.66 eV for this value. In ωB97M-V, TaO(OMe) is a mixture of spins (⟨S²⟩ is 0.18, against 0.00 for a pure singlet), and no energy is corrected for that. Its own record has more doubts.", "ωB97M-V": 14.65, "PBE0-D3(BJ)": 14.42, "r²SCAN-D4": 14.72, "B2GP-PLYP-D3(BJ)": 14.76, "CCSD(T)": 14.84}], "agreement": {"margin": 0.05, "all methods": {"on_each_member's_sign": {"agree": 9, "disagree": 0}, "on_each_pair's_order": {"agree": 28, "disagree": 2, "too_close_to_tell": 6}}, "PBE0-D3(BJ) against ωB97M-V": {"on_each_member's_sign": {"agree": 9, "disagree": 0}, "on_each_pair's_order": {"agree": 29, "disagree": 2, "too_close_to_tell": 5}, "mean_difference": -0.126, "mean_absolute_difference_as_percent_of_the_mean_size": 0.9, "mean_absolute_difference_in_changes_between_members_as_percent_of_their_mean_size": 32.8}, "r²SCAN-D4 against ωB97M-V": {"on_each_member's_sign": {"agree": 9, "disagree": 0}, "on_each_pair's_order": {"agree": 30, "disagree": 1, "too_close_to_tell": 5}, "mean_difference": 0.178, "mean_absolute_difference_as_percent_of_the_mean_size": 1.2, "mean_absolute_difference_in_changes_between_members_as_percent_of_their_mean_size": 33.9}, "B2GP-PLYP-D3(BJ) against ωB97M-V": {"on_each_member's_sign": {"agree": 9, "disagree": 0}, "on_each_pair's_order": {"agree": 32, "disagree": 0, "too_close_to_tell": 4}, "mean_difference": 0.19, "mean_absolute_difference_as_percent_of_the_mean_size": 1.3, "mean_absolute_difference_in_changes_between_members_as_percent_of_their_mean_size": 17.6}, "CCSD(T) against ωB97M-V": {"on_each_member's_sign": {"agree": 9, "disagree": 0}, "on_each_pair's_order": {"agree": 31, "disagree": 0, "too_close_to_tell": 5}, "mean_difference": 0.17, "mean_absolute_difference_as_percent_of_the_mean_size": 1.1, "mean_absolute_difference_in_changes_between_members_as_percent_of_their_mean_size": 20.7}}}, {"quantity": "the threshold at 0 K of dissociative attachment, with the electron on what remains, in eV", "methods_and_checks": ["A threshold is the least energy that an electron has to bring for the parts at rest, with no barrier or resonance calculated, and a negative one means that the step gives out energy. Single points in PySCF, in a triple-zeta basis with diffuse functions (quadruple zeta for CCSD(T)), on ωB97X-D3(BJ) structures, with a shared spin–orbit shift and, unless the value is vertical, zero-point energy. A member may never have been made. Each ion has the lowest form that any start reached. Other isomers weren't searched for, and may lie lower. Thresholds of attachment aren't checked against measurements."], "members": [{"member": "e⁻ + Ta(O)H → TaH⁻ + O (X = H)", "note": "The singlet of Ta(O)H lies too close to its triplet to be sure of its spin.", "ωB97M-V": 7.1, "PBE0-D3(BJ)": 7.22, "r²SCAN-D4": 7.52, "B2GP-PLYP-D3(BJ)": 7.52, "CCSD(T)": 7.2}, {"member": "e⁻ + Ta(O)Me → TaMe⁻ + O (X = Me)", "note": "In ωB97M-V, Ta(O)Me is a mixture of spins (⟨S²⟩ is 0.50, against 0.00 for a pure singlet), and no energy is corrected for that.", "ωB97M-V": 7.32, "PBE0-D3(BJ)": 7.3, "r²SCAN-D4": 7.64, "B2GP-PLYP-D3(BJ)": 7.68, "CCSD(T)": 7.39}, {"member": "e⁻ + TaOF → TaF⁻ + O (X = F)", "note": "In ωB97M-V, TaOF is a mixture of spins (⟨S²⟩ is 0.41, against 0.00 for a pure singlet), and no energy is corrected for that.", "ωB97M-V": 7.12, "PBE0-D3(BJ)": 7.12, "r²SCAN-D4": 7.5, "B2GP-PLYP-D3(BJ)": 7.47, "CCSD(T)": 7.26}, {"member": "e⁻ + TaOCl → TaCl⁻ + O (X = Cl)", "note": "The methods disagree on the spin of TaOCl: the triplet is lower in PBE0-D3(BJ), by up to 0.03 eV. The relaxed TaOCl is taken as the singlet in every method. In ωB97M-V, TaOCl is a mixture of spins (⟨S²⟩ is 0.64, against 0.00 for a pure singlet), and no energy is corrected for that. Its own record has more doubts.", "ωB97M-V": 6.86, "PBE0-D3(BJ)": 6.96, "r²SCAN-D4": 7.35, "B2GP-PLYP-D3(BJ)": 7.22, "CCSD(T)": 7.03}, {"member": "e⁻ + TaOBr → TaBr⁻ + O (X = Br)", "note": "The methods disagree on the spin of TaOBr: the singlet is lower in ωB97M-V, by up to 0.04 eV. The relaxed TaOBr is taken as the triplet in every method.", "ωB97M-V": 6.45, "PBE0-D3(BJ)": 6.66, "r²SCAN-D4": 7.04, "B2GP-PLYP-D3(BJ)": 6.87, "CCSD(T)": 6.63}, {"member": "e⁻ + TaOI → TaI⁻ + O (X = I)", "note": "The singlet of TaOI lies too close to its triplet to be sure of its spin.", "ωB97M-V": 6.31, "PBE0-D3(BJ)": 6.55, "r²SCAN-D4": 6.92, "B2GP-PLYP-D3(BJ)": 6.76, "CCSD(T)": 6.51}, {"member": "e⁻ + TaO(NH2) → Ta(NH2)⁻ + O (X = NH2, amido)", "note": "In ωB97M-V, TaO(NH2) is a mixture of spins (⟨S²⟩ is 0.21, against 0.00 for a pure singlet), and no energy is corrected for that.", "ωB97M-V": 7.7, "PBE0-D3(BJ)": 7.62, "r²SCAN-D4": 7.93, "B2GP-PLYP-D3(BJ)": 8.01, "CCSD(T)": 7.83}, {"member": "e⁻ + TaO(OH) → Ta(OH)⁻ + O (X = OH, hydroxo)", "note": "In ωB97M-V, TaO(OH) is a mixture of spins (⟨S²⟩ is 0.28, against 0.00 for a pure singlet), and no energy is corrected for that.", "ωB97M-V": 7.56, "PBE0-D3(BJ)": 7.51, "r²SCAN-D4": 7.84, "B2GP-PLYP-D3(BJ)": 7.88, "CCSD(T)": 7.69}, {"member": "e⁻ + TaO(OMe) → Ta(OMe)⁻ + O (X = OMe, methoxo)", "note": "In ωB97M-V, TaO(OMe) is a mixture of spins (⟨S²⟩ is 0.18, against 0.00 for a pure singlet), and no energy is corrected for that.", "ωB97M-V": 7.71, "PBE0-D3(BJ)": 7.65, "r²SCAN-D4": 7.96, "B2GP-PLYP-D3(BJ)": 8.05, "CCSD(T)": 7.87}], "agreement": {"margin": 0.05, "all methods": {"on_each_member's_sign": {"agree": 9, "disagree": 0}, "on_each_pair's_order": {"agree": 34, "disagree": 1, "too_close_to_tell": 1}}, "PBE0-D3(BJ) against ωB97M-V": {"on_each_member's_sign": {"agree": 9, "disagree": 0}, "on_each_pair's_order": {"agree": 34, "disagree": 0, "too_close_to_tell": 2}, "mean_difference": 0.0511, "mean_absolute_difference_as_percent_of_the_mean_size": 1.4, "mean_absolute_difference_in_changes_between_members_as_percent_of_their_mean_size": 23.2}, "r²SCAN-D4 against ωB97M-V": {"on_each_member's_sign": {"agree": 9, "disagree": 0}, "on_each_pair's_order": {"agree": 34, "disagree": 0, "too_close_to_tell": 2}, "mean_difference": 0.397, "mean_absolute_difference_as_percent_of_the_mean_size": 5.6, "mean_absolute_difference_in_changes_between_members_as_percent_of_their_mean_size": 27.9}, "B2GP-PLYP-D3(BJ) against ωB97M-V": {"on_each_member's_sign": {"agree": 9, "disagree": 0}, "on_each_pair's_order": {"agree": 34, "disagree": 0, "too_close_to_tell": 2}, "mean_difference": 0.37, "mean_absolute_difference_as_percent_of_the_mean_size": 5.2, "mean_absolute_difference_in_changes_between_members_as_percent_of_their_mean_size": 9.4}, "CCSD(T) against ωB97M-V": {"on_each_member's_sign": {"agree": 9, "disagree": 0}, "on_each_pair's_order": {"agree": 34, "disagree": 0, "too_close_to_tell": 2}, "mean_difference": 0.142, "mean_absolute_difference_as_percent_of_the_mean_size": 2.0, "mean_absolute_difference_in_changes_between_members_as_percent_of_their_mean_size": 7.9}}}]}